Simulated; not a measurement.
{"formula": "Rb2TiF8", "space_group": "C2/m", "property": "orbital make-up of the electronic states", "method": {"name": "r²SCAN, with Löwdin's projections of the states", "program": "our DFT code", "known_error": "In our tests on 61 crystals, our DFT code and VASP agreed within 0.05 eV on a centre and 1 point on a share nine times in ten, but another choice of orbitals often changes a share by 10 to 60% of itself, and typically moves a centre by 0.1 eV, or by 0.3 for an early metal's d and 0.7 for a metal's p."}, "notes": ["Our DFT code projects the states on free atoms' orbitals, made orthogonal by Löwdin's method, and our own script averages over energy, so counts and shares are approximate.", "A shell's centre is the mean energy of the middle 80% of its filled states, over all its element's atoms, and its marks are the means around their 10% and 90% points. Its count includes its share of the bonds, so a formally empty shell has one too.", "What a shell has below the lowest energy that is counted, as in the 2s bands of N, O and F, is left out, so its count can be short.", "Energies are from the valence-band top, and states are counted down to −12 eV, or −17 for Rb 4p. A shell may have gaps between its marks, so its centre is a mean and needn't be a level. Weight in a distant band can pull a mark far out, and the centre too.", "The shares of the highest filled and the lowest empty state are means over any states that are degenerate with them. Those within 0.3 eV can differ, since a flatter band nearby can outweigh that state.", "The rest of the states lies in shells that aren't named, such as most elements' outer s, or in no orbital, as between the atoms. Most metals' empty p shells aren't projected on, so their neighbours' counts and shares take in part of that weight.", "These states are calculated without spin–orbit coupling, which would split Rb 4p.", "The remaining notes are on the crystal's structure and ground state.", "The gap of a halide in r²SCAN is typically 25 to 35% too narrow, by our tests."], "structure": {"cell": {"a": 10.697, "b": 5.847, "c": 7.136, "beta": 117.84}, "sites": [["Rb", "4i", 0.2464, 0, 0.7347], ["Ti", "2a", 0, 0, 0], ["F", "4i", 0.1523, 0, 0.2788], ["F", "4i", 0.4785, 0, 0.3902], ["F", "8j", 0.0899, 0.225, 0.9213]], "relaxed_in": "r²SCAN", "starting_structure": "a calculated one from the Alexandria database"}, "values": {"filled_shells": {"Rb 4p": {"electrons_per_atom": 6.0, "centre_eV": -6.64, "lower_mark_eV": -6.7, "upper_mark_eV": -6.5}, "Ti 3d": {"electrons_per_atom": 1.8, "centre_eV": -2.31, "lower_mark_eV": -2.6, "upper_mark_eV": -2.0}, "F 2p": {"electrons_per_atom": 5.4, "centre_eV": -1.51, "lower_mark_eV": -4.6, "upper_mark_eV": -0.2}}, "shares_within_0.3_eV_of_the_valence_band_top_percent": {"F 2p": 99, "the rest": 1}, "shares_within_0.3_eV_of_the_conduction_band_bottom_percent": {"F 2p": 94, "Ti 3d": 1, "the rest": 5}, "shares_of_the_highest_filled_state_percent": {"F 2p": 100}, "shares_of_the_lowest_empty_state_percent": {"F 2p": 93, "Ti 3d": 1, "the rest": 6}}, "ground_state": {"method": "r²SCAN", "program": "our DFT code", "energy_above_hull_meV_per_atom": 41, "magnetic_order": "none"}, "notes_on_the_results": {"notes": ["The highest energy at which Rb 4p holds most of the states is −6.53 eV, and the next band begins 1.65 eV above that."]}, "run_times": {"this_property": ["Our DFT code, r²SCAN single point with density of states (11 atoms, 144 k-points, 1,296-point k-mesh for the density of states): 25 s on 16 vCPUs (Intel Xeon)."]}}